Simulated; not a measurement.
{"formula": "Eu2SeAt2", "space_group": "R-3m", "property": "band gap", "method": {"name": "HSE06, without phonons or spin–orbit coupling", "program": "our DFT code", "known_error": "In our tests on three rock-salt chalcogenides of divalent europium, HSE06's gap was 1 to 1.5 eV narrower than the measured one, and we have no test on its other compounds."}, "notes": ["The least direct gap is taken within one spin.", "With divalent europium this gap depends on the code: VASP's is usually about 0.3 eV narrower than our DFT code's.", "HSE06 with spin–orbit coupling isn't set up here for magnets.", "Spin–orbit coupling, which is left out, may change this gap.", "Coordinates of k are in the reciprocal axes of the conventional cell.", "The remaining notes are on the crystal's structure and ground state.", "Nearly all the compounds of At from which the hull is built are copies of like elements' compounds, so a missing competing phase is likelier than usual.", "r²SCAN can make the volume of a compound of divalent Eu 5% too small. Spin–orbit coupling, left out unless a result names it, is strong in At. In our r²SCAN tests it raised four astatides' formation energies by 0.2 eV per At atom, lowered KAtF₄'s by as much, and narrowed the astatides' gaps by up to 0.9 eV.", "r²SCAN puts europium's filled 4f states too high, so the real gap may be much wider than r²SCAN's.", "r²SCAN+rVV10 can choose the wrong magnetic order, or give one to a crystal that really has none."], "caution": "The crystal's structure or ground state is in some doubt; see the notes after the results.", "values": {"band_gap_eV": 1.67, "gap_type": "indirect", "valence_top_at": "Γ", "conduction_bottom_at": "zone-boundary point k = (0.5, 0, 0.5)", "least_direct_gap_eV": 1.92, "least_direct_gap_at": "zone-boundary point k = (0.5, 0, 0.5)", "band_gap_with_spin_orbit_eV": null}, "structure": {"cell": {"a": 4.477, "c": 32.732}, "sites": [["Eu", "6c", 0, 0, 0.3851], ["Se", "3a", 0, 0, 0], ["At", "6c", 0, 0, 0.2191]], "relaxed_in": "r²SCAN+rVV10", "starting_structure": "a guess, made by putting other elements into a structure that a learned potential had relaxed, and scaling its cell"}, "ground_state": {"method": "r²SCAN+rVV10", "program": "our DFT code", "energy_above_hull_meV_per_atom": 21, "band_gap_eV": 0.14, "band_gap_with_spin_orbit_eV": 0.0, "magnetic_order": "ferromagnetic", "kind_of_order_is_decided_in_this_method": false}, "notes_on_the_results": {"notes": ["Both edges belong to the majority spin.", "The remaining notes are on the crystal's structure and ground state.", "The magnetic order is undecided, since the lowest states are too close to rank with confidence."]}, "run_times": {"this_property": ["Our DFT code, HSE06 single point with band energies (5 atoms, 49 k-points, bands at 3 k-points, spin-polarised): 58 s on 16 vCPUs (Intel Xeon)."]}}